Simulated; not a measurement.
{"formula": "C9H7NOS2", "space_group": "P2_1/c", "property": "electric field gradients and quadrupole couplings", "method": {"name": "r²SCAN+rVV10", "program": "dft", "known_error": "In our tests on 74 crystals, 83 quadrupole couplings of various elements lay typically 10% from the measured ones, and within 25% four times in five, though small ones can be far off."}, "notes": ["The gradients are for atoms at rest. Vzz is the tensor's principal value of largest size. A coupling is the size of eQVzz/h, for the isotope's tabulated quadrupole moment Q (Stone, IAEA, INDC(NDS)-0833, 2021). A site's number counts its element's sites in the structure's order.", "Our tests had no ²H, and no ¹⁴N in a molecule. Where water or a CH₃, NH₃ or NH₄ group turns, a measured coupling is an average, and can be far smaller.", "The remaining notes are on the crystal's structure and ground state.", "In a crystal of molecules, the gap in r²SCAN+rVV10 was typically 35 to 45% narrower than by G₀W₀ in our tests."], "caution": "Some of these results are doubtful; see the notes after them.", "structure": {"cell": {"a": 12.719, "b": 5.537, "c": 12.427, "beta": 95.34}, "sites": [["C", "4e", 0.0705, 0.4307, 0.327], ["C", "4e", 0.0726, 0.2513, 0.4056], ["C", "4e", 0.1376, 0.0827, 0.7449], ["C", "4e", 0.142, 0.0576, 0.4029], ["C", "4e", 0.206, 0.2219, 0.2431], ["C", "4e", 0.209, 0.0416, 0.3209], ["C", "4e", 0.2458, 0.0097, 0.0802], ["C", "4e", 0.3224, 0.001, -0.0045], ["C", "4e", 0.3566, 0.164, 0.6393], ["H", "4e", 0.0157, 0.5803, 0.3285], ["H", "4e", 0.0197, 0.2367, 0.9688], ["H", "4e", 0.1367, 0.556, 0.1833], ["H", "4e", 0.1441, 0.5826, 0.964], ["H", "4e", 0.2625, 0.6098, 0.8158], ["H", "4e", 0.2809, 0.0199, 0.9151], ["H", "4e", 0.3638, 0.6722, 0.5005], ["O", "4e", 0.1712, 0.6241, 0.5845], ["N", "4e", 0.2703, 0.1937, 0.1551], ["S", "4e", 0.4035, 0.5606, 0.2156], ["S", "4e", 0.414, 0.2461, 0.0242]], "relaxed_in": "r²SCAN+rVV10", "starting_structure": "a measured one from the Crystallography Open Database"}, "values": {"sites": {"C1": {"Vzz_1e21_V_per_m2": 3.13, "asymmetry": 0.07}, "C2": {"Vzz_1e21_V_per_m2": 3.22, "asymmetry": 0.08}, "C3": {"Vzz_1e21_V_per_m2": 3.11, "asymmetry": 0.21}, "C4": {"Vzz_1e21_V_per_m2": 3.18, "asymmetry": 0.11}, "C5": {"Vzz_1e21_V_per_m2": -3.03, "asymmetry": 0.65}, "C6": {"Vzz_1e21_V_per_m2": 2.94, "asymmetry": 0.2}, "C7": {"Vzz_1e21_V_per_m2": 3.42, "asymmetry": 0.75}, "C8": {"Vzz_1e21_V_per_m2": 2.54, "asymmetry": 0.44}, "C9": {"Vzz_1e21_V_per_m2": -2.38, "asymmetry": 0.99}, "H1": {"Vzz_1e21_V_per_m2": 2.87, "asymmetry": 0.06, "isotope": "2H", "quadrupole_coupling_size_MHz": 0.198, "highest_NQR_line_MHz": 0.151}, "H2": {"Vzz_1e21_V_per_m2": 2.88, "asymmetry": 0.05, "isotope": "2H", "quadrupole_coupling_size_MHz": 0.199, "highest_NQR_line_MHz": 0.152}, "H3": {"Vzz_1e21_V_per_m2": 2.77, "asymmetry": 0.06, "isotope": "2H", "quadrupole_coupling_size_MHz": 0.192, "highest_NQR_line_MHz": 0.147}, "H4": {"Vzz_1e21_V_per_m2": 2.73, "asymmetry": 0.06, "isotope": "2H", "quadrupole_coupling_size_MHz": 0.188, "highest_NQR_line_MHz": 0.144}, "H5": {"Vzz_1e21_V_per_m2": 2.81, "asymmetry": 0.07, "isotope": "2H", "quadrupole_coupling_size_MHz": 0.194, "highest_NQR_line_MHz": 0.149}, "H6": {"Vzz_1e21_V_per_m2": 2.68, "asymmetry": 0.04, "isotope": "2H", "quadrupole_coupling_size_MHz": 0.185, "highest_NQR_line_MHz": 0.141}, "H7": {"Vzz_1e21_V_per_m2": 2.69, "asymmetry": 0.04, "isotope": "2H", "quadrupole_coupling_size_MHz": 0.186, "highest_NQR_line_MHz": 0.142}, "O": {"Vzz_1e21_V_per_m2": -14.8, "asymmetry": 0.04, "isotope": "17O", "quadrupole_coupling_size_MHz": 9.16, "highest_NQR_line_MHz": 2.75}, "N": {"Vzz_1e21_V_per_m2": -6.71, "asymmetry": 0.15, "Vzz_axis": "at 90° to its shortest bond (to C)", "isotope": "14N", "quadrupole_coupling_size_MHz": 3.32, "highest_NQR_line_MHz": 2.61}, "S1": {"Vzz_1e21_V_per_m2": -20.3, "asymmetry": 0.75, "isotope": "33S", "quadrupole_coupling_size_MHz": 34.0, "highest_NQR_line_MHz": 18.5}, "S2": {"Vzz_1e21_V_per_m2": -20.7, "asymmetry": 0.92, "isotope": "33S", "quadrupole_coupling_size_MHz": 34.8, "highest_NQR_line_MHz": 19.7}}}, "ground_state": {"method": "r²SCAN+rVV10", "program": "dft", "energy_above_hull_meV_per_atom": 211, "magnetic_order": "none"}, "notes_on_the_results": {"notes": ["Among the atoms of N, Vzz lies along 2 different directions.", "By Löwdin's projections, N's p orbital along the axis of Vzz holds 1.51 electrons, and the two across it 1.19 each on average. These counts move charge from anions to cations, so they compare only between sites with like neighbours, and to about 0.03 electron. In our tests such counts followed large changes of a gradient, but not always those of about 10%.", "Where the asymmetry is near 1, Vzz's sign and axis say little.", "The remaining notes are on the crystal's structure and ground state.", "Its volume ends 6% smaller than in the measured structure from which it began. The calculation leaves out thermal and zero-point expansion."]}, "run_times": {"this_property": ["r²SCAN+rVV10 single point with electric field gradients (80 atoms, 48 k-points): 15 s on 16 vCPUs (AMD EPYC).", "r²SCAN+rVV10 single point (80 atoms, 48 k-points): 30 s on 16 vCPUs (AMD EPYC).", "Together these used 12 vCPU-minutes."]}}